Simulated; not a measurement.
{"formula": "NH4VP2O7", "space_group": "P2_1/c", "property": "relaxed structure and formation energy", "method": {"name": "r²SCAN+U (U = 1 eV on V)", "program": "dft", "known_error": "On oxides and halides with a U in our tests, it missed measured formation enthalpies by 0.03 eV per atom and volumes by 1% on average. Its competing phases and elements may have used any of our builds. Put on one zero, their energies agreed within 0.13 meV per atom in nine of ten, but about one magnetic run in fifty ended in another state."}, "notes": ["The hull is built from a list of measured and predicted phases of these elements, in the same method. Most of those were relaxed by a learned potential and then loosely by DFT, which in a few left the potential's cell as it was.", "The energies of the metals with a U, and of O₂, F₂ and Cl₂, each have a shift that is fitted to measured formation enthalpies.", "The formation energy leaves out zero-point energy, which matters with so much hydrogen, and in our tests those of compounds rich in N–H bonds lay 0.06 to 0.19 eV per atom below their measured enthalpies.", "A label such as H1 counts that element's sites, in the structure's order.", "The formation energy is relative to N₂ molecules, H₂ molecules, V's fitted energy, black P (measured enthalpies usually start from red P or else from white P, which lies higher) and O₂'s fitted energy.", "In our tests on oxides, the gap in r²SCAN with a U missed measured ones by 0.5 eV on average, and was about as often too wide as too narrow.", "r²SCAN+U can choose the wrong magnetic order, or give one to a crystal that really has none."], "caution": "Some of these results are doubtful; see the notes after them.", "structure": {"cell": {"a": 7.472, "b": 10.155, "c": 8.264, "beta": 106.15}, "sites": [["N", "4e", 0.1861, 0.176, 0.0553], ["H", "4e", 0.1131, 0.2595, 0.0119], ["H", "4e", 0.201, 0.1235, 0.9545], ["H", "4e", 0.1101, 0.1194, 0.1164], ["H", "4e", 0.3162, 0.3029, 0.6362], ["V", "4e", 0.2384, 0.6036, 0.2585], ["P", "4e", 0.1337, 0.5977, 0.8293], ["P", "4e", 0.4391, 0.6319, 0.6875], ["O", "4e", 0.0021, 0.5016, 0.2751], ["O", "4e", 0.0887, 0.7361, 0.7575], ["O", "4e", 0.146, 0.5927, 0.0138], ["O", "4e", 0.3207, 0.6078, 0.5095], ["O", "4e", 0.3349, 0.5578, 0.8093], ["O", "4e", 0.3689, 0.0695, 0.7716], ["O", "4e", 0.4561, 0.7235, 0.2391]], "relaxed_in": "r²SCAN+U (U = 1 eV on V)", "before_relaxation": {"source": "a calculated one from the Materials Project", "space_group": "P2_1/c", "cell": {"a": 7.635, "b": 10.212, "c": 8.382, "beta": 105.93}, "sites": [["N", "4e", 0.1785, 0.1895, 0.045], ["H", "4e", 0.0443, 0.2191, 0.0124], ["H", "4e", 0.1905, 0.112, 0.9699], ["H", "4e", 0.2173, 0.1601, 0.1663], ["H", "4e", 0.2599, 0.2335, 0.5316], ["V", "4e", 0.2389, 0.6026, 0.2594], ["P", "4e", 0.1331, 0.5959, 0.8299], ["P", "4e", 0.4355, 0.6317, 0.6873], ["O", "4e", 0.0037, 0.5004, 0.275], ["O", "4e", 0.0895, 0.736, 0.7611], ["O", "4e", 0.1483, 0.5891, 0.0136], ["O", "4e", 0.3205, 0.6049, 0.5104], ["O", "4e", 0.3306, 0.555, 0.8069], ["O", "4e", 0.3742, 0.0704, 0.769], ["O", "4e", 0.4505, 0.7241, 0.2386]]}}, "values": {"formation_energy_eV_per_atom": -1.875, "energy_above_hull_meV_per_atom": 0, "band_gap_eV": 1.54, "gap_is_direct": true, "least_direct_gap_eV": 1.54, "density_g_per_cm3": 2.68, "volume_Å3_per_atom": 10.04, "magnetic_order": "ferromagnetic", "kind_of_order_is_decided_in_this_method": false, "net_moment_μB_per_formula_unit": 2.0, "dimensions_of_bonding": 3, "is_polar": false, "nearest_neighbours_Å": {"N–H": 1.02, "P–O": 1.5, "V–O": 1.95}, "neighbours": {"N": "4 H (2 at 1.02, 1 at 1.03 and 1 at 1.04 Å)", "H1": "1 N at 1.02 Å, facing 1 O at 2.33 Å (N–H···O 113°)", "H2": "1 N at 1.02 Å, facing 1 O at 2.19 Å (N–H···O 130°)", "H3": "1 N at 1.03 Å, facing 1 O at 1.83 Å (N–H···O 172°)", "H4": "1 N at 1.04 Å, facing 1 O at 1.75 Å (N–H···O 175°)", "V": "6 O at 1.95 to 2.08 Å [VO₆ octahedron, angles 85 to 98°]", "P1 and P2": "4 O at 1.50 to 1.62 Å", "O1, O2, O3, O4, O6 and O7": "1 P at 1.50 to 1.53 Å and 1 V at 1.95 to 2.08 Å (P–O–V 126 to 163°)", "O5": "2 P at 1.61 and 1.62 Å (125° apart)"}, "lowest_mixture_of_other_formulas": [{"formula": "(NH4)4P4O12", "space_group": "Cmce", "share_of_atoms": 0.6, "formation_energy_eV_per_atom": -1.356, "structure_is_from": "the Materials Project"}, {"formula": "VPO4", "space_group": "Cmcm", "share_of_atoms": 0.4, "formation_energy_eV_per_atom": -2.574, "structure_is_from": "the Materials Project"}], "energy_above_that_mixture_meV_per_atom": -32}, "notes_on_the_results": {"notes": ["DFT reaches this structure both by itself and after a learned potential has taken the relaxation's first steps. No distortion of lower symmetry was looked for, except any that an order of spins or orbitals brings, so the crystal may be unstable against one.", "Through its 6 O, V shares corners with 6 P. Through its 4 O, each P shares corners with 3 V and 1 P (P–O–P 125°). That count leaves out N.", "The magnetic order is undecided, since the lowest states are too close to rank with confidence.", "The gap depends on the order: in r²SCAN+U and on the same k-points, another state, with opposed spins and no net moment, has a gap that is 0.07 eV wider.", "Occupations of the d shells' natural orbitals, out of 1 for each spin, with U = 1 eV on V: V, majority 0.99 × 2, 0.24, 0.19, 0.14 and minority 0.20, 0.17, 0.10, 0.07, 0.06.", "The electrons with a U may settle in several states, and this is the lowest that a search found in this cell.", "The band gap is direct, at Γ. Both edges of the gap belong to the majority spin. The valence bands are as high at a point near k = (0.13, 0, 0.2), to within 0.01 eV. Here k is in the reciprocal axes of the conventional cell."]}, "run_times": {"relaxation_and_ground_state": ["The learned potential PET-OMat, first guess at the structure, which DFT may not use (60 atoms): 25 s on 4 vCPUs (AMD EPYC).", "r²SCAN+U single point, 24 runs: from 12 s (60 atoms, 20 k-points, light settings) to 53 s (120 atoms, 12 k-points, spin-polarised, light settings) on 16 vCPUs (AMD EPYC), summing to 13 min.", "r²SCAN+U search for the lowest filling of the orbitals, 2 runs (60 atoms, 6 k-points, spin-polarised, light settings): 22 s to 2.4 min each on 16 vCPUs (AMD EPYC).", "r²SCAN+U search for the lowest filling of the orbitals (60 atoms, 4 k-points, spin-polarised, light settings): 8.3 min on 4 vCPUs (AMD EPYC).", "r²SCAN+U relaxation, 7 runs (spin-polarised): from 56 s (60 atoms, 12 k-points, 11 steps) to 3.2 min (60 atoms, 72 k-points, 2 steps) on 16 vCPUs (AMD EPYC), summing to 15 min.", "r²SCAN+U single point with band energies, 2 runs (60 atoms, 72 k-points, spin-polarised): 72 s (bands at 33 k-points) and 86 s (bands at 69 k-points) on 16 vCPUs (AMD EPYC).", "Together these used 9.4 vCPU-hours."]}}